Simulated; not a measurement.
{"title": "Diffusion of Fe through hexagonal NbN, by Nb vacancies", "series": ["Fe in conducting nitrides, on a metal's site", "Guests in hexagonal NbN, on the Nb site"], "method": "Plane-wave PAW DFT in our DFT code, in a neutral periodic cell of the ideal crystal, of fixed size, at 0 K, with no zero-point energy or spin–orbit coupling. The learned potential PET-OMat-S 1.0 proposed starting structures, and gives none of the values. r²SCAN relaxed them with quicker settings: a 2×2×2 k-mesh, a smearing of 0.2 eV, coarser grids, larger cores for a host's late metals, and plane waves that fade out around 390 eV. r²SCAN's energies are single points at those structures, on a 6×6×6 mesh (interpolated from a coarser one) with that cutoff at 510 eV and a search for lower electronic and magnetic states, and are extrapolated from a smearing of 0.1 eV to none. PBEsol, RPBE and optB86b-vdW gave single points on the coarse mesh, with spin only where r²SCAN has moments and with those structures stretched to each one's own lattice, and take r²SCAN's correction for the mesh.", "search": "The potential found 10 forms and tried 47 paths between them. r²SCAN then made 18 relaxations, screened the saddles that could matter by single points, and made 12 climbing-image elastic bands, from bent starts. No saddle's vibrations were calculated. The search allows one vacancy, within 5.2 Å of the guest, and at most one host atom on a wrong site, so it leaves out clusters of vacancies. This is diffusion through the perfect lattice, while in a real film grain boundaries are often much faster.", "definitions": "The migration barrier is the highest saddle of the lowest path found on which the guest can travel without end, over the defect's lowest form. The pair has to travel as a whole, so the vacancy must also get round the guest, or leave it and come back. A binding energy is positive where the two attract. The activation energies are the highest saddle over the lone guest on its site, with and without the cost of making the vacancy, and hold at low temperature while few guests are paired. But where a vacancy costs less than the binding energy, most guests on these sites are paired in equilibrium, so the one with equilibrium vacancies counts from the pair, and equals the migration barrier. Clusters aren't allowed for. A guest that prefers another sort of site has to pay that difference too. A removed host atom goes to a reservoir at either of two limits. Each is where the host meets that pure element (body-centred cubic Nb; N₂ gas) or, if that comes first, where the other element's vacancies cost nothing. Each method has its own limits, which are named as in r²SCAN. These are outer bounds, which ignore antisites, the host's other compounds and any that the guest would form. A relaxation volume is by how much the defect would swell the crystal at a fixed shape (which the bulk modulus also assumes), and directions are on the conventional cell's three axes.", "known_errors": "Against measurements, the main method's activation energies with equilibrium vacancies, taken at a pure element's chemical potential or midway between the two and not at these records' narrower limits, were 51% off on average (2.25 eV, and at worst 101% too high, for Mo in MoSi₂) for 10 cases in TiC, ZrC, NbC, NiAl, MoSi₂, TiSi₂, CoSi₂ and TiN, and 9 were too high. That misses our mark for the values. The other functionals erred alike. The cell's size and the search's limits explain a part. The rest, which wasn't tested, is probably that real samples are off stoichiometry, and diffuse by clusters of defects or along boundaries. So diffusion in a real film may be many decades faster. The barrier wasn't checked apart from the other terms. In tests, a final mesh 1.6 times as dense moved 9 barriers by 0.01 eV on average (0.4% of their size, and 0.03 eV at most), and 21 vacancies' formation energies by 0.03 eV on average (1.4% of their size, and 0.13 eV at most). Cells of twice the size moved 14 barriers by 0.09 eV on average (3.0% of their size, and 0.39 eV at most), and 12 vacancies' formation energies by 0.07 eV on average (2.3% of their size, and 0.29 eV at most). VASP in our DFT code's place moved 7 barriers by 0.01 eV on average (0.3% of their size, and 0.02 eV at most), and 4 vacancies' formation energies by 0.01 eV on average (0.3% of their size, and 0.02 eV at most). The search can miss a lower path or form. Of 53 routes that a test searched again, twice as hard and with other potentials, 4 ended with a saddle or a resting form over 0.1 eV lower, and 2 with one that much higher, by up to 23% of the barrier. Binding energies are less sure in proportion. The denser mesh moved 7 of them by 0.03 eV on average (9% of their size, and 0.06 eV at most), and the larger cells moved 10 by 0.04 eV (10%, and 0.14 eV at most).", "host": {"name": "hexagonal NbN", "structure": "WC type", "space_group": "P-6m2 (187)", "r²SCAN lattice constants, Å": [2.953, 2.953, 2.876], "r²SCAN bulk modulus, GPa": 332, "supercell": "128 sites, at least 11.5 Å from their images", "formation energy, eV per atom": {"r²SCAN": -1.33, "PBEsol": -1.33, "RPBE": -0.95, "optB86b-vdW": -1.34}, "r²SCAN mean Bader charges, e": {"Nb": 1.59, "N": -1.59}, "r²SCAN chemical potentials, in eV from the pure elements'": {"Nb-rich": {"Nb": 0.0, "N": -2.66}, "N-rich": {"Nb": -2.66, "N": 0.0}}}, "values": {"migration barrier, eV": {"r²SCAN": 2.47, "PBEsol": 2.5, "RPBE": 2.29, "optB86b-vdW": 2.45}, "vacancy's formation energy, eV": {"against pure Nb": {"r²SCAN": 3.69, "PBEsol": 3.69, "RPBE": 3.07, "optB86b-vdW": 3.71}, "Nb-rich": {"r²SCAN": 3.69, "PBEsol": 3.69, "RPBE": 3.07, "optB86b-vdW": 3.71}, "N-rich": {"r²SCAN": 1.03, "PBEsol": 1.03, "RPBE": 1.17, "optB86b-vdW": 1.04}}, "activation energy with equilibrium vacancies, eV": {"Nb-rich": {"r²SCAN": 5.98, "PBEsol": 6.1, "RPBE": 5.24, "optB86b-vdW": 6.05}, "N-rich": {"r²SCAN": 3.32, "PBEsol": 3.44, "RPBE": 3.33, "optB86b-vdW": 3.38}}, "binding energy of the lowest pair, eV": {"r²SCAN": 0.18, "PBEsol": 0.08, "RPBE": 0.13, "optB86b-vdW": 0.11}, "activation energy at a fixed concentration of vacancies, eV": {"r²SCAN": 2.29, "PBEsol": 2.41, "RPBE": 2.17, "optB86b-vdW": 2.34}, "r²SCAN binding energy of a pair 5.11 Å apart, partly with the quicker settings, eV": -0.09, "the path's highest hop that moves the guest": {"in which": "the guest moves 2.93 Å", "its top over the lowest pair, eV": {"r²SCAN": 1.5, "PBEsol": 1.6, "RPBE": 1.44, "optB86b-vdW": 1.56}}, "directions": "That barrier is for travel within the (0 0 1) plane or any equivalent. A vacancy that goes further than 5.2 Å from the guest wasn't tried, and might open more directions at that barrier.", "migration barrier in all three dimensions (an upper bound), eV": {"r²SCAN": 3.59, "PBEsol": 3.52, "RPBE": 3.33, "optB86b-vdW": 3.48}, "agreement": "r²SCAN, PBEsol, RPBE and optB86b-vdW put the migration barrier from 2.29 to 2.50 eV, a spread of 9% of r²SCAN's value."}, "rates": {"about": "Each is log₁₀ of a rate in s⁻¹, as ν exp(−E/kT) with that functional's energy. ν is 4.1 THz, the frequency in a sine-shaped well of the limiting hop's r²SCAN height, length and mass. That leaves out the entropy and the number of equivalent hops, which can add two or more decades, and an error of 0.1 eV is 0.75 decades at 400 °C.", "one pair's passages over the highest saddle": {"100 °C": {"r²SCAN": -20.8, "PBEsol": -21.1, "RPBE": -18.4, "optB86b-vdW": -20.4}, "400 °C": {"r²SCAN": -5.9, "PBEsol": -6.1, "RPBE": -4.6, "optB86b-vdW": -5.7}, "800 °C": {"r²SCAN": 1.0, "PBEsol": 0.9, "RPBE": 1.8, "optB86b-vdW": 1.1}}}, "the lowest form, in r²SCAN": {"form": "The guest is on a site of Nb, 0.05 Å from its centre. Empty site: Nb (2.9 Å from the guest).", "guest's nearest atoms' distances, Å": {"N": [2.22, 2.22, 2.28, 2.28, 2.31, 2.31], "Nb": [2.8, 2.82, 2.82]}, "guest's Bader charge, e": 0.93, "guest's Bader volume, Å³": 10.5, "guest's moment, μB": 3.02, "relaxation volume, Å³": -7.6, "atoms around the guest (x y z from it, Å)": "N 1.40 -0.86 -1.50; N 1.40 -0.86 1.50; N -1.55 -0.83 -1.45; N -1.55 -0.83 1.46; N 0.00 1.79 -1.45; N 0.00 1.79 1.45; Nb 1.46 -2.39 0.00; Nb -0.02 0.04 -2.82; Nb -0.02 0.04 2.82; Nb -1.48 -2.49 0.00; Nb 1.48 2.55 0.00; Nb -2.96 0.03 0.00; Nb -1.45 2.59 0.00"}, "the highest saddle, in r²SCAN": {"on a hop in which": "an atom of Nb moves 2.74 Å", "that atom's nearest atoms' distances, Å": {"N": [1.94, 1.94]}, "guest's nearest atoms' distances, Å": {"N": [2.23, 2.23, 2.23, 2.23, 2.37, 2.37], "Nb": [2.82, 2.82, 2.85, 2.85]}, "guest's Bader charge, e": 0.81, "guest's Bader volume, Å³": 11.0, "guest's moment, μB": 2.8, "relaxation volume, Å³": -4.8, "atoms around the guest (x y z from it, Å)": "N -1.40 -0.95 1.45; N -1.40 -0.95 -1.45; N 0.12 1.69 1.45; N 0.12 1.69 -1.45; N 1.54 -0.89 -1.58; N 1.54 -0.89 1.58; Nb -2.82 -0.08 0.00; Nb -1.34 2.48 0.00; Nb 0.10 -0.06 -2.84; Nb 0.10 -0.06 2.84; Nb 2.51 -1.45 0.00; Nb -1.30 -2.61 0.00; Nb 1.61 2.43 0.00"}, "path": {"about": "Energies here are r²SCAN's with the quicker settings, over form A, which is the lowest with the final ones. These hops can be repeated without end, and each round advances the guest by 2.56 Å along [1 -1 0] on average.", "forms": {"A": {"energy, eV": 0.0, "form": "The guest is on a site of Nb, 0.05 Å from its centre. Empty site: Nb (2.9 Å from the guest)."}, "B": {"energy, eV": 1.57, "form": "The guest is on a site of Nb, 0.4 Å from its centre. Empty or shared sites: Nb (3.3 Å from the guest), Nb (3.3 Å from the guest). An atom of Nb (2.4 Å from the guest) lies off the sites, 2.06 Å from an atom of N."}}, "hops": [{"from": "A", "to": "B", "in which": "an atom of Nb moves 1.54 Å", "top, eV": 1.83}, {"from": "B", "to": "A", "in which": "an atom of Nb moves 1.54 Å", "top, eV": 1.83}, {"from": "A", "to": "A", "in which": "an atom of Nb moves 2.74 Å", "top, eV": 2.45}, {"from": "A", "to": "A", "in which": "the guest moves 2.93 Å", "top, eV": 1.5}]}, "run_times": ["r²SCAN relaxation of the perfect supercell, in our DFT code (128 atoms): 78 s on 16 vCPUs (AMD EPYC).", "r²SCAN single points at the full cutoff, on the fine mesh with a search for lower electronic states, and on the coarse mesh, in our DFT code, 2 runs (127 to 128 atoms): 542 to 914 s each on 16 vCPUs (AMD EPYC).", "single points in PBEsol, RPBE, optB86b-vdW, in our DFT code, 2 runs (127 to 128 atoms): 111 to 141 s each on 8 vCPUs (AMD EPYC).", "relaxations of a reference crystal or molecule in each functional, in our DFT code, 8 runs (1 to 2 atoms): 7 to 20 s each on 8 vCPUs (AMD EPYC).", "a search for forms and paths with the learned potential PET-OMat-S 1.0, which only proposes structures (127 atoms): 532 s on 8 vCPUs (AMD EPYC).", "a stretch of the search for the lowest path, which is many r²SCAN relaxations and elastic bands, in our DFT code (127 atoms): 899 s on one H100.", "r²SCAN single points at the full cutoff, on the fine mesh with a search for lower electronic states, and on the coarse mesh, in our DFT code, 5 runs (127 to 128 atoms): 31 to 55 s each on one H100.", "single points in PBEsol, RPBE, optB86b-vdW, in our DFT code, 2 runs (127 to 128 atoms): 32 to 87 s each on one H100.", "a search for single sites' forms with the learned potential PET-OMat-S 1.0, which only proposes structures, 2 runs (127 to 128 atoms): 41 to 329 s each on 4 vCPUs (AMD EPYC, Intel Xeon).", "r²SCAN relaxations of one site, in our DFT code, 2 runs (127 to 128 atoms): 106 to 409 s each on 8 vCPUs (AMD EPYC, AMD EPYC 9755)."]}